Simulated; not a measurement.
{"formula": "Sr2SnBiAs", "space_group": "P2_1/m", "property": "effective masses", "method": {"name": "r²SCAN+rVV10 without spin–orbit coupling or phonons, as the bare bands' conductivity masses, averaged over each edge's carriers at 300 K", "program": "The DFT code and BoltzTraP2 26.3.1", "known_error": "Without spin–orbit coupling, masses in compounds of Tl, Pb, Bi, Po or At can be far off, and in our tests on two lead chalcogenides were about four times the measured ones or more."}, "notes": ["A carrier's mass is the harmonic mean over directions.", "The distance to the next band is the least at one k-point, among the states within 0.1 eV of the edge.", "Spin–orbit coupling on its heavy atoms can change the masses markedly.", "Coordinates of k are in the reciprocal axes of the conventional cell.", "The remaining notes are on the crystal's structure and ground state.", "The ground state's two gaps alone don't show whether spin–orbit coupling has inverted the bands.", "Without spin–orbit coupling, the gap in r²SCAN+rVV10 of a compound of Pb, Bi or Po can be far wider than the real one, as it is in PbTe and Bi₂Te₃.", "With spin–orbit coupling a gap in r²SCAN+rVV10 is usually too narrow, unless the bands are inverted, so it needn't be nearer the real one than the gap without."], "caution": "Some of these results are doubtful; see the notes after them.", "structure": {"cell": {"a": 7.134, "b": 4.549, "c": 11.144, "beta": 105.68}, "sites": [["Sr", "2e", 0.1338, 0.25, 0.3718], ["Sr", "2e", 0.7739, 0.25, 0.0164], ["Sn", "2e", 0.3473, 0.25, 0.7788], ["Bi", "2e", 0.6383, 0.25, 0.3909], ["As", "2e", 0.9908, 0.25, 0.8195]], "relaxed_in": "r²SCAN+rVV10", "starting_structure": "a calculated one from the Alexandria database"}, "values": {"electron_mass_mₑ": 0.16, "electron_masses_by_direction_mₑ": {"along b": 0.079, "along c": 0.2, "normal to the bc plane": 0.75}, "electron_density_of_states_mass_mₑ": 0.22, "effective_density_of_conduction_states_at_300_K_per_cm3": 2.6e+18, "conduction_bottom_at": "zone-boundary point k = (0.5, 0, 0)", "distance_to_the_next_conduction_band_eV": 0.87, "hole_mass_mₑ": 1.1, "hole_masses_by_direction_mₑ": {"along b": 0.7, "at 2° from the normal to the ab plane": 1.5, "at 2° from a": 1.7}, "hole_density_of_states_mass_mₑ": 1.2, "effective_density_of_valence_states_at_300_K_per_cm3": 3.1e+19, "valence_top_at": "Γ", "distance_to_the_next_valence_band_eV": 0.36}, "ground_state": {"method": "r²SCAN+rVV10", "program": "dft", "energy_above_hull_meV_per_atom": 54, "magnetic_order": "none"}, "notes_on_the_results": {"notes": ["Spin–orbit coupling may invert these bands, which would make these masses false."]}, "run_times": {"this_property": ["r²SCAN+rVV10 single point with band energies, 6 runs (10 atoms, 72 k-points): from 7 s (bands at 48 k-points) to 40 s (bands at 320 k-points) on 16 vCPUs, summing to 2.0 min.", "BoltzTraP2, band interpolation and Boltzmann transport (10 atoms, 3 bands, 729 irreducible k-points): 21 s on 4 vCPUs (AMD EPYC).", "Together these used 34 vCPU-minutes."]}}